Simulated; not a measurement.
{"title": "I• breaking the last Ge–Si back bond of (*Si)GeI₃, from the Ge side, on Si(111), with one H on each top Si atom", "sort": "a radical's attack on the last back bond", "process": "chemical etching, by neutral molecules or atoms in a vacuum, with no ions, light or solvent", "equation": "(*Si)GeI₃ + I(g) → *Si• + GeI₄(g)", "notation": "A star marks an atom that is bound to the rest of the solid, a dot a dangling bond, and (g) one molecule or atom in the gas.", "surface": "Si(111), with one H on each top Si atom. In place of one H, a further Ge atom with I, I and I was bound to the surface.", "molecules": ["I, iodine atom"], "series": [{"series": "A radical breaks one of a surface atom's bonds (the surface: Si(111), with one H on each top Si atom; the site: 1; the bond: to *Si (a back bond); the atom's end groups: I₃; the atom's bonds to the solid: 1; the atom that the radical attacks: the reacting one; the added atom: Ge)", "what_changes": "the etchant", "here": "I"}, {"series": "A radical breaks one of a surface atom's bonds (the etchant: X; the surface: Si(111), with one H on each top Si atom; the site: 1; the bond: to *Si (a back bond); the atom's end groups: X₃; the atom's bonds to the solid: 1; the atom that the radical attacks: the reacting one; the added atom: Ge)", "what_changes": "the halogen X", "here": "I"}], "method": {"slab": "The slab was cut from the bulk crystal, with 3 bilayers and an H-capped back. The lowest bilayer and its H are held. For this record DFT relaxed all but the 27 held atoms of the slab's 75 (GeSi₅₄H₁₇I₃), in a periodic cell of 11.53 by 11.53 Å at 120° (1.15 nm²) that is 25 Å high.", "dft": "Plane-wave PAW DFT, with a cutoff of 510 eV (around which the plane waves fade out), a 2×2 mesh of k-points shifted from Γ by 0.5 and 0.5 of a step, Gaussian smearing of 0.01 eV and a dipole correction. Each gas is one molecule in a box, at the same cutoff. Structures were converged on r²SCAN+rVV10's own forces, to 0.03 eV/Å unless a doubt says otherwise, by our optimiser, in which a learned potential only chooses the next point. Each energy is then a single point with a search for lower electronic states, magnetic ones included. The values in HSE06-D3(BJ), rev-vdW-DF2 and RPBE are such single points on r²SCAN+rVV10's structures, and not those methods' own minima or saddles. RPBE has no dispersion term, so can put a state that dispersion binds, as it does a large adsorbed molecule, far too high.", "search": "Paths were searched with the potential PET-MAD (PET-MAD-S 1.6, learned from r²SCAN without spin), with D3(BJ) added. From 1 choice of reacting atoms it relaxed 80 poses with the bonds half made, tried to climb from 1 of them to saddles, and drove the bonds from 26 other starts, and found 0 paths. A path, or another reaction altogether, may exist. Beside those counts, a second search from 21 new starts, with another learned potential, offered DFT no further path. Paths that begin after some other reaction were refused. The lowest product was also sought by a second search, from new starts. In a further try DFT led the etchant to the bond along 5 open lines, which PET-MAD had helped to choose. On a line, one of the etchant's atoms was held near points 0.2 Å apart while the rest relaxed roughly, and was then let go. Saddles were sought freely from the humps of any line that ended as asked. Of 5 starts, none gave the step's new bonds with no other change, and 4 took the etchant to another atom or bond.", "zero_point_terms": "They are harmonic, from the vibrations of 9 atoms at and around the reacting bonds, with all the others held.", "warnings": "The optimiser's points go through the program's interface for dynamics, which can warn of a trajectory's energy whenever the search jumps to an unrelated structure. A real change of electronic state at a given structure shows against its single point, and is then listed as a doubt."}, "known_errors": ["For five abstractions of H from silanes and germane by H or Br atoms in the gas, whose measured activation energies are 0.03 to 0.22 eV, r²SCAN+rVV10 and HSE06-D3(BJ) gave no barrier, and CCSD(T) on r²SCAN+rVV10's paths was 67% too low, so all missed our mark. The highest step of one atom's removal didn't predict the measured activation energies of eight whole etches of Si and SiO₂, and missed our mark. Three of those, all by halogens or their atoms, had a stage for which no path to a stable product was found, and the other five were off by 0.8 eV on average (about 80%).", "In a random 44 steps with a whole barrier, a harder search from another seed moved that by a mean 0.04 eV (3%), and lowered no highest saddle by over 0.05 eV, but in two it found only a barrier 0.3 or 0.5 eV (5 or 48%) higher. Of eight with a partial or stray path, it lowered one by 1.05 eV (75% of those barriers' mean). Of 11 with no barrier, it gave a saddle in one. ", "Energies are electronic ones, extrapolated to no smearing, with no zero-point, thermal or entropy terms and no spin–orbit coupling. They hold for this slab and coverage, and the slab's size wasn't varied for this case.", "So the lack of a path doesn't show that this step is hard."], "doubts": ["Semilocal DFT spreads an unpaired electron too widely, which usually lowers a radical's barriers, and can remove them.", "Spin–orbit coupling is left out. It lowers a free halogen atom more than a bound one, so energies from the gas are too low, slightly for Cl and most for I."], "reacting_bonds": {"mechanism_searched": "The radical binds to the reacting Ge atom, and the bond parts. An attack on the bond's other atom is another step.", "where_the_product's_search_began": "directly", "bonds_to_form": ["Ge72–I76"], "bonds_to_break": ["Ge72–Si46"]}, "outcome": "No path for this step was found, so the barrier is unknown. The search ended thus: “The search with the potential found no path.” The product is the lowest that a separate search with the potential found, relaxed by DFT.", "values": [{"quantity": "barrier", "definition": "No path was found.", "eV": null}, {"quantity": "reaction energy", "definition": "The energy of the products apart less that of the reactants apart. It's negative where the step releases energy.", "eV": {"r²SCAN+rVV10": -0.02, "HSE06-D3(BJ)": 0.38, "rev-vdW-DF2": 0.04, "RPBE": -0.77}, "agreement": "The slab's 3 methods with dispersion lie on both sides of zero, and span 0.40 eV.", "zero_point_term_to_add_eV": {"r²SCAN+rVV10": 0.0}}], "states": {"about": "All of these are r²SCAN+rVV10's, unless a key names another method. An atom's number is its place in the cell, and a bonded neighbour is any atom within about 1.3 times the sum of the covalent radii, which at a saddle can be a mere contact. Bader's charges are left out where their basins were doubtful, and on a slab with covalent bonds between like atoms, where their signs can mislead. Löwdin's are on another scale, and are too positive by the electrons that their orbitals miss, as their mean shows. Atoms' moments are Hirshfeld's. A slab's gap and edges are those of the whole thin slab at its k-points, surface states and underside included, so they aren't the material's own. Those points omit Γ, so they can overstate even the slab's gap, and serve only to compare states. Where a molecule has no bound empty level, its LUMO is a state of its box. The dipole is the whole cell's, and is positive where its positive end is on top.", "in_order": [{"state": "the surface before the step", "is": "a minimum", "lengths_Å": {"Ge72–Si46": 2.45}, "bonded_neighbours_Å": {"Si46": "Si45 2.36, Si37 2.36, Si43 2.36, Ge72 2.45", "Ge72": "Si46 2.45, I73 2.55, I74 2.55, I75 2.55"}, "loewdin_charges_e": {"Si46": 0.07, "Ge72": 0.29, "mean of all atoms": 0.04}, "gap_eV": {"r²SCAN+rVV10": 1.41, "HSE06-D3(BJ)": 1.84}, "band_edges_from_the_vacuum_eV": {"r²SCAN+rVV10": {"highest_filled": -5.54, "lowest_empty": -4.14}, "HSE06-D3(BJ)": {"highest_filled": -5.79, "lowest_empty": -3.95}}, "dipole_e_Å": -0.32}, {"state": "the arriving gas", "is": "an atom of I", "bonded_neighbours_Å": {"I76": "none"}, "loewdin_charges_e": {"I76": 0.01, "mean of all atoms": 0.01}, "moments_muB": {"molecule": 1.0, "I76": 1.0}}, {"state": "the surface after the step", "is": "a minimum", "bonded_neighbours_Å": {"Si46": "Si45 2.33, Si37 2.33, Si43 2.33"}, "loewdin_charges_e": {"Si46": 0.03, "mean of all atoms": 0.04}, "moments_muB": {"cell": 1.0, "Si46": 0.59}, "gap_eV": {"r²SCAN+rVV10": 1.11, "HSE06-D3(BJ)": 1.49}, "band_edges_from_the_vacuum_eV": {"r²SCAN+rVV10": {"highest_filled": -5.05, "lowest_empty": -3.94}, "HSE06-D3(BJ)": {"highest_filled": -5.28, "lowest_empty": -3.78}}, "dipole_e_Å": 0.0}, {"state": "the leaving gas", "is": "a molecule of GeI₄", "lengths_Å": {"Ge72–I76": 2.51}, "bonded_neighbours_Å": {"Ge72": "I73 2.51, I76 2.51, I74 2.51, I75 2.51", "I76": "Ge72 2.51"}, "loewdin_charges_e": {"Ge72": 0.4, "I76": -0.04, "mean of all atoms": 0.05}, "homo_lumo_gap_eV": {"r²SCAN+rVV10": 2.75, "HSE06-D3(BJ)": 3.45}}]}, "structures": {"about": "Positions in Å of the reacting groups and the atoms that hold them, with the vacuum along +z. The minima and saddles are r²SCAN+rVV10's. The slab is periodic in its plane, so two bonded atoms may be printed a cell apart.", "the surface before the step": "Si37 5.78 5.56 13.82; Si43 1.91 5.56 13.82; Si45 3.85 2.20 13.82; Si46 3.84 4.44 14.57; Ge72 3.85 4.44 17.01; I73 3.84 6.76 18.06; I74 1.84 3.28 18.07; I75 5.85 3.28 18.06", "the surface after the step": "Si37 5.77 5.55 13.77; Si43 1.92 5.55 13.77; Si45 3.85 2.21 13.77; Si46 3.84 4.44 14.45"}, "run_times": ["relaxations with the learned potential PET-MAD and D3(BJ) (75 atoms): 27 s on 8 vCPUs (Intel Xeon).", "r²SCAN+rVV10 relaxation, with the learned potential PET-MAD choosing the steps, 9 runs (71 to 76 atoms): 32 to 2,709 s each on 16 vCPUs (AMD EPYC, Intel Xeon).", "r²SCAN+rVV10 single point, with a search for lower electronic states, 12 runs (71 to 76 atoms): 50 to 659 s each on 16 vCPUs (AMD EPYC, Intel Xeon).", "search for the step's paths with the learned potential PET-MAD and D3(BJ), 2 runs (76 atoms): 1,085 to 2,189 s each on 16 vCPUs (AMD EPYC, Intel Xeon).", "starts for a second search with the learned potential PET-MAD and D3(BJ), 2 runs (76 atoms): 85 to 174 s each on 8 vCPUs (AMD EPYC, Intel Xeon).", "searches for saddles and their ends with a learned potential, and not DFT, 2 runs (76 atoms): 12 to 68 s each on one shared H100.", "search for the lowest product with the learned potential PET-MAD and D3(BJ) (76 atoms): 82 s on 16 vCPUs (AMD EPYC).", "r²SCAN+rVV10 relaxation of a molecule in the DFT code, with the learned potential PET-MAD choosing the steps, 3 runs (1 to 5 atoms): 33 to 56 s each on 8 vCPUs (AMD EPYC, AMD EPYC 9755, Intel Xeon).", "r²SCAN+rVV10 single point of a molecule in the DFT code, with a search for lower electronic states, 3 runs (1 to 5 atoms): 30 to 74 s each on 8 vCPUs (AMD EPYC, Intel Xeon).", "first guesses at the step's saddles with the learned potential PET-MAD and D3(BJ) (76 atoms): 78 s on 16 vCPUs (Intel Xeon).", "relaxations with a learned potential, and not DFT (71 atoms): 5 s on one shared H100.", "checks of the proposed structures with the learned potential PET-MAD and D3(BJ) (76 atoms): 36 s on 8 vCPUs (AMD EPYC).", "rev-vdW-DF2 single point of a molecule in the DFT code, with a search for lower electronic states, 2 runs (1 to 5 atoms): 21 to 57 s each on 8 vCPUs (AMD EPYC, AMD EPYC 9755).", "RPBE single point of a molecule in the DFT code, with a search for lower electronic states, 2 runs (1 to 5 atoms): 13 to 26 s each on 8 vCPUs (AMD EPYC, AMD EPYC 9755).", "HSE06-D3(BJ) single point of a molecule in the DFT code, with a search for lower electronic states, 2 runs (1 to 5 atoms): 38 to 60 s each on 8 vCPUs (AMD EPYC, AMD EPYC 9755).", "rev-vdW-DF2 single point, with a search for lower electronic states, 3 runs (71 to 75 atoms): 36 to 188 s each on 16 vCPUs (AMD EPYC, Intel Xeon).", "RPBE single point, with a search for lower electronic states, 3 runs (71 to 75 atoms): 39 to 577 s each on 16 vCPUs (Intel Xeon).", "HSE06-D3(BJ) single point, with a search for lower electronic states, 2 runs (71 to 75 atoms): 13 to 15 s each on one H100.", "r²SCAN+rVV10 force constants by finite differences in the DFT code, 6 runs (71 to 76 atoms): 398 to 1,011 s each on 16 vCPUs (AMD EPYC, Intel Xeon).", "r²SCAN+rVV10 force constants by finite differences in the DFT code, 2 runs (1 to 5 atoms): 93 to 137 s each on 8 vCPUs (AMD EPYC, AMD EPYC 9755).", "r²SCAN+rVV10 search for saddles and their ends in the DFT code, with the learned potential PET-MAD choosing the steps (76 atoms): 2,164 s on 16 vCPUs (AMD EPYC).", "HSE06-D3(BJ) single point, with a search for lower electronic states (75 atoms): 681 s on 16 vCPUs (Intel Xeon).", "rev-vdW-DF2 single points on 3 structures in the DFT code, with a search for lower electronic states (76 atoms): 390 s on 16 vCPUs (AMD EPYC).", "RPBE single points on 3 structures in the DFT code, with a search for lower electronic states (76 atoms): 721 s on 16 vCPUs (Intel Xeon).", "HSE06-D3(BJ) single points on 3 structures in the DFT code, with a search for lower electronic states (76 atoms): 58 s on one H100.", "single points of a molecule or a capped cluster in HSE06-D3(BJ), ωB97M-V, r²SCAN+rVV10, in a triple-zeta basis, in the DFT code, 5 runs (1 to 9 atoms): 7 to 285 s each on 8 vCPUs (AMD EPYC, Intel Xeon).", "CCSD(T) of a molecule or a capped cluster in a triple-zeta basis, with MP2 in a quadruple-zeta one, in the DFT code (8 atoms): 31 s on 16 vCPUs (AMD EPYC).", "CCSD(T) of a molecule or a capped cluster in a triple-zeta basis, with MP2 in a quadruple-zeta one, in the DFT code (1 atoms): 23 s on 8 vCPUs (Intel Xeon).", "CCSD(T) of a molecule or a capped cluster in a triple-zeta basis, with MP2 in a quadruple-zeta one, in the DFT code, 3 runs (9 atoms): 213 to 1,960 s each on 32 vCPUs (AMD EPYC, Intel Xeon).", "search for open lines to the bond with the learned potential PET-MAD and D3(BJ) (76 atoms): 369 s on 16 vCPUs (Intel Xeon).", "r²SCAN+rVV10 search for a direct attack in the DFT code, with the learned potential PET-MAD choosing the steps, 5 runs (76 atoms): 1,268 to 5,948 s each on 16 vCPUs (AMD EPYC, Intel Xeon)."]}